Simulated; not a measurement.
{"formula": "La4AuSn8", "space_group": "Pmm2", "property": "Mössbauer parameters", "of": {"nucleus": "197Au"}, "method": {"name": "r²SCAN", "program": "dft", "known_error": "Those of linear gold(I) were 11 to 38% too small, and those of square-planar gold(III) up to 1.9 mm/s off, most of all where the measured one is near zero."}, "notes": ["Spin–orbit coupling is left out, which can move the gradients at and beside Au and Sn. In our tests it moved some heavy elements' by next to nothing, and Bi's in Bi₂Se₃ by over half.", "The line was fitted to shifts from −1.47 to +2.45 mm/s, so one outside that range may be further off."], "values": {"sites": {"Au": {"isomer_shift_mm_per_s": null, "quadrupole_splitting_mm_per_s": 0.24, "Vzz_1e21_V_per_m2": 2.3, "asymmetry": 0.03, "Vzz_axis": "along b"}}}, "structure": {"cell": {"a": 4.457, "b": 4.544, "c": 18.655}, "sites": [["La", "1a", 0, 0, 0], ["La", "1b", 0, 0.5, 0.4854], ["La", "1c", 0.5, 0, 0.2053], ["La", "1d", 0.5, 0.5, 0.6982], ["Au", "1a", 0, 0, 0.7703], ["Sn", "1a", 0, 0, 0.349], ["Sn", "1a", 0, 0, 0.6273], ["Sn", "1b", 0, 0.5, 0.1555], ["Sn", "1b", 0, 0.5, 0.8608], ["Sn", "1c", 0.5, 0, 0.5298], ["Sn", "1c", 0.5, 0, 0.8611], ["Sn", "1d", 0.5, 0.5, 0.0548], ["Sn", "1d", 0.5, 0.5, 0.342]], "relaxed_in": "r²SCAN", "starting_structure": "a calculated one from the Alexandria database"}, "ground_state": {"method": "r²SCAN", "program": "dft", "energy_above_hull_meV_per_atom": 24, "magnetic_order": "none"}, "notes_on_the_results": {"notes": ["The parameters are for atoms at rest. Velocities are for the γ ray of 77.3 keV. The splitting has the sign of eQVzz, for the ground level's tabulated quadrupole moment Q of +547 mb (Stone, IAEA, INDC(NDS)-0833, 2021).", "At Au the isomer shift comes out as +3.08 mm/s.", "At Au, a coarser mesh of k-points changes the quadrupole splitting by 0.03 mm/s.", "By Löwdin's projections in the DFT code, Au's d orbitals hold 9.59 electrons, and dxy + dx²−y² − (dxz + dyz)/2 − dz² is +0.01, with z along the axis of Vzz. These counts move charge from anions to cations, so they compare only between sites with like neighbours, and to about 0.03 electron. A positive imbalance makes Vzz more positive, but uneven p orbitals, which aren't counted, often outweigh it.", "The isomer shift is against a source in Pt, from the density at the nucleus by a straight line that is fitted to the measured shifts of 12 sites. It misses those by nearly a fifth of their range, so the shift isn't given as a value."]}, "run_times": {"this_property": ["r²SCAN single point with electric field gradients (13 atoms, 504 k-points): 5.5 min on 4 vCPUs (Intel Xeon).", "r²SCAN single point with electric field gradients on a coarser k-mesh as a check (13 atoms, 252 k-points): 3.8 min on 4 vCPUs (Intel Xeon).", "r²SCAN single point (13 atoms, 252 k-points): 40 s on 16 vCPUs (Intel Xeon).", "Together these used 48 vCPU-minutes."]}}